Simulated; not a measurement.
{"formula": "BaB2S3O13", "space_group": "Pnma", "property": "pair of antisites", "of": {"defect": "B and Ba on each other's sites", "charge": 0}, "method": {"name": "r²SCAN supercell, relaxed in a fixed cell", "program": "dft", "known_error": "It wasn't checked against measurement; in our tests larger cells changed it by up to 0.52 eV, and may change it by more where the two atoms aren't neighbours or leave their sites."}, "notes": ["Only the neutral defect was calculated, though in a crystal with a gap a charged one may cost less.", "The remaining notes are on the crystal's structure and ground state.", "The gap in r²SCAN is typically 20 to 30% too narrow, by our tests."], "caution": "Some of these results are doubtful; see the notes after them.", "structure": {"cell": {"a": 17.283, "b": 12.519, "c": 4.438}, "sites": [["Ba", "4c", 0.2166, 0.25, 0.0256], ["B", "8d", 0.0816, 0.6502, 0.5624], ["S", "4c", 0.0449, 0.25, 0.6381], ["S", "8d", 0.1497, 0.564, 0.0566], ["O", "4c", 0.0473, 0.25, 0.96], ["O", "4c", 0.1218, 0.25, 0.5081], ["O", "4c", 0.3813, 0.25, 0.0319], ["O", "8d", 0.0013, 0.1526, 0.5199], ["O", "8d", 0.0808, 0.6067, 0.8793], ["O", "8d", 0.1215, 0.5654, 0.3826], ["O", "8d", 0.165, 0.0453, 0.9824], ["O", "8d", 0.2152, 0.6356, 0.0225]], "relaxed_in": "r²SCAN", "starting_structure": "a calculated one from the Materials Project"}, "values": {"energy_to_exchange_two_nearby_atoms_eV": null}, "ground_state": {"method": "r²SCAN", "program": "dft", "energy_above_hull_meV_per_atom": 0, "magnetic_order": "none"}, "notes_on_the_results": {"notes": ["Its energy isn't settled. Of the 94 atoms over 5.0 Å away, it moves 2 by more than the 0.5 Å that is allowed. The largest such move is B's 0.62 Å, so the supercell may be too small for it, or the crystal unstable. In a supercell of 152 atoms that repeats every 8.9 Å, the calculation gave 8.01 eV for the exchange of B–Ba (3.71 Å). A lone swap's energy in this crystal may be very different, so nothing here counts as a value. A learned potential (PET-OMat) gave DFT its first guess."]}, "run_times": {"this_property": ["Choice of a supercell: 1 s on 16 vCPUs (AMD EPYC).", "The learned potential PET-OMat, relaxations of a supercell with an antisite pair (152 atoms, 1 defect position): 6.4 min on 16 vCPUs (Intel Xeon).", "r²SCAN relaxation in a fixed cell, 2 runs (152 atoms, 4 k-points, 13 steps): 1.9 to 2.2 min each on 16 vCPUs.", "r²SCAN single point, 4 runs: from 11 s (76 atoms, 24 k-points) to 78 s (152 atoms, 4 k-points, spin-polarised) on 16 vCPUs, summing to 3.0 min.", "r²SCAN single point (76 atoms, 8 k-points): 35 s on 4 vCPUs (Intel Xeon).", "Together these used 3.7 vCPU-hours.", "Its runs, timed or not, include those on the perfect crystal."]}}